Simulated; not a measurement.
{"formula": "Ag2Au3Al2", "space_group": "C2/m", "property": "orbital make-up of the electronic states", "method": {"name": "r²SCAN, with Löwdin's projections of the states", "program": "our DFT code", "known_error": "In our tests on 61 crystals, our DFT code and VASP agreed within 0.05 eV on a centre and 1 point on a share nine times in ten, but another choice of orbitals often changes a share by 10 to 60% of itself, and typically moves a centre by 0.1 eV, or by 0.3 for an early metal's d and 0.7 for a metal's p."}, "notes": ["Our DFT code projects the states on free atoms' orbitals, made orthogonal by Löwdin's method, and our own script averages over energy, so counts and shares are approximate.", "A shell's centre is the mean energy of the middle 80% of its filled states, over all its element's atoms, and its marks are the means around their 10% and 90% points. Its count includes its share of the bonds, so a formally empty shell has one too.", "Energies are from the Fermi level, and states are counted down to −12 eV, or −17 for Al 3p. A shell may have gaps between its marks, so its centre is a mean and needn't be a level. Weight in a distant band can pull a mark far out, and the centre too.", "Densities of states are of both spins, and are converged to about 5%, except beside narrow peaks and in dips. Those at the Fermi level are averaged over about 0.1 eV, so beside a steep edge they take in its tail.", "The rest of the states lies in shells that aren't named, such as most elements' outer s, or in no orbital, as between the atoms. Most metals' empty p shells aren't projected on, so their neighbours' counts and shares take in part of that weight.", "These states are calculated without spin–orbit coupling, which would split Au 5d."], "structure": {"cell": {"a": 9.238, "b": 4.141, "c": 6.799, "beta": 110.49}, "sites": [["Ag", "4i", 0.3544, 0, 0.2173], ["Au", "2a", 0, 0, 0], ["Au", "4i", 0.1283, 0, 0.4448], ["Al", "4i", 0.3515, 0, 0.7953]], "relaxed_in": "r²SCAN", "starting_structure": "a calculated one from the Alexandria database"}, "values": {"filled_shells": {"Ag 4d": {"electrons_per_atom": 9.8, "centre_eV": -5.1, "lower_mark_eV": -6.4, "upper_mark_eV": -3.9}, "Au 5d": {"electrons_per_atom": 9.7, "centre_eV": -5.26, "lower_mark_eV": -6.9, "upper_mark_eV": -3.4}, "Al 3p": {"electrons_per_atom": 2.6, "centre_eV": -4.1, "lower_mark_eV": -7.7, "upper_mark_eV": -0.6}}, "states_at_the_fermi_level_per_eV_per_atom": 0.26, "mean_states_per_eV_per_atom_in_ranges_from_the_fermi_level": {"−1.5 to 0 eV": 0.29, "−0.3 to 0 eV": 0.27, "0 to 0.3 eV": 0.27, "0 to 1.5 eV": 0.24}, "shares_at_the_fermi_level_percent": {"Al 3p": 43, "Au 5d": 13, "Ag 4d": 6, "the rest": 38}, "states_at_the_fermi_level_per_eV_per_atom_of_its_element": {"Ag 4d": 0.05, "Au 5d": 0.076, "Al 3p": 0.39}}, "ground_state": {"method": "r²SCAN", "program": "our DFT code", "energy_above_hull_meV_per_atom": 101, "magnetic_order": "none"}, "notes_on_the_results": {"notes": ["Within 1.5 eV of the Fermi level the density of states, per eV and atom and averaged over about 0.1 eV, is highest (0.31) at −0.70 eV. Within 1.5 eV of the Fermi level it is lowest (0.18) at +1.35 eV."]}, "run_times": {"this_property": ["Our DFT code, r²SCAN single point with density of states (7 atoms, 600 k-points, 3,564-point k-mesh for the density of states): 31 s on 16 vCPUs (AMD EPYC)."]}}